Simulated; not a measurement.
{"formula": "PtSeS", "space_group": "C2/m", "property": "infrared spectrum", "method": {"name": "r²SCAN+rVV10, from the harmonic vibrations at Γ and the Born charges, with the response to a field in r²SCAN", "program": "dft", "known_error": "In our tests of r²SCAN on 200 measured infrared and Raman lines of 41 crystals, half of the frequencies were within 1.6% and nine in ten within 7%, soft ones worst, but no intensity was compared with a measurement."}, "notes": ["By symmetry, the optical modes are 4Ag + 2Bg, seen in Raman spectra alone; and 3Au + 6Bu, seen in infrared spectra alone.", "Only a few kinds of bond are examined in naming a mode's motion, so it may also stretch others.", "The lines are at their harmonic, transverse frequencies. Stability away from Γ wasn't calculated. Intensities are areas, averaged over directions and for a mole of the formula as it's written. A relative one has the largest as 100, and is null where symmetry forbids the line. Brackets give the direction of the field that is absorbed. Only the main shares of the kinetic energy are given.", "The values leave out spin–orbit coupling."], "caution": "Some of these results are doubtful; see the notes after them.", "structure": {"cell": {"a": 11.55, "b": 3.601, "c": 6.246, "beta": 99.29}, "sites": [["Pt", "2a", 0, 0, 0], ["Pt", "2d", 0, 0.5, 0.5], ["Se", "4i", 0.1222, 0, 0.3709], ["S", "4i", 0.3965, 0, 0.1375]], "relaxed_in": "r²SCAN+rVV10", "starting_structure": "a calculated one from the Alexandria database"}, "values": {"infrared_active_lines": 9, "strongest_line_cm-1": 308, "its_intensity_km_per_mol": 79.4, "total_intensity_km_per_mol": 214, "highest_polar_longitudinal_frequency_cm-1": 336, "lines": [{"frequency_cm-1": 100, "symmetry": "Bu (⊥ b)", "relative_intensity": 0, "raman_active": false, "kinetic_energy": "Pt 74%, Se 17%"}, {"frequency_cm-1": 115, "symmetry": "Au (∥ b)", "relative_intensity": 4, "raman_active": false, "kinetic_energy": "Pt 72%, Se 20%"}, {"frequency_cm-1": 176, "symmetry": "Bg", "relative_intensity": null, "raman_active": true, "kinetic_energy": "Se 100%", "motion": "stretches Pt–Se"}, {"frequency_cm-1": 180, "symmetry": "Bu (⊥ b)", "relative_intensity": 2, "raman_active": false, "kinetic_energy": "Pt 76%, Se 21%"}, {"frequency_cm-1": 184, "symmetry": "Ag", "relative_intensity": null, "raman_active": true, "kinetic_energy": "Se 98%", "motion": "stretches Pt–Se"}, {"frequency_cm-1": 196, "symmetry": "Ag", "relative_intensity": null, "raman_active": true, "kinetic_energy": "Se 96%", "motion": "stretches Pt–Se"}, {"frequency_cm-1": 218, "symmetry": "Bu (⊥ b)", "relative_intensity": 34, "raman_active": false, "kinetic_energy": "Se 55%, Pt 44%", "motion": "stretches Pt–Se"}, {"frequency_cm-1": 224, "symmetry": "Au (∥ b)", "relative_intensity": 28, "raman_active": false, "kinetic_energy": "Se 54%, Pt 45%", "motion": "stretches Pt–Se"}, {"frequency_cm-1": 227, "symmetry": "Bu (⊥ b)", "relative_intensity": 18, "raman_active": false, "kinetic_energy": "Se 55%, Pt 44%", "motion": "stretches Pt–Se"}, {"frequency_cm-1": 288, "symmetry": "Bg", "relative_intensity": null, "raman_active": true, "kinetic_energy": "S 100%", "motion": "stretches Pt–S"}, {"frequency_cm-1": 305, "symmetry": "Ag", "relative_intensity": null, "raman_active": true, "kinetic_energy": "S 96%", "motion": "stretches Pt–S"}, {"frequency_cm-1": 308, "symmetry": "Au (∥ b)", "relative_intensity": 100, "raman_active": false, "kinetic_energy": "S 81%, Pt 19%", "motion": "stretches Pt–S"}, {"frequency_cm-1": 322, "symmetry": "Bu (⊥ b)", "relative_intensity": 0, "raman_active": false, "kinetic_energy": "S 83%, Pt 16%", "motion": "stretches Pt–S"}, {"frequency_cm-1": 330, "symmetry": "Bu (⊥ b)", "relative_intensity": 81, "raman_active": false, "kinetic_energy": "S 82%, Pt 17%", "motion": "stretches Pt–S"}, {"frequency_cm-1": 337, "symmetry": "Ag", "relative_intensity": null, "raman_active": true, "kinetic_energy": "S 99%", "motion": "stretches Pt–S"}]}, "ground_state": {"method": "r²SCAN+rVV10", "program": "dft", "energy_above_hull_meV_per_atom": 15, "magnetic_order": "none"}, "notes_on_the_results": {"notes": ["The second strongest line, at 330 cm⁻¹, is 81% as strong as the strongest, so a small error could make them change places.", "The Born charges, as means over directions and each element's atoms, are 1.73 for Pt, −0.90 for Se and −0.83 for S. A line's dipole needn't follow from the mean Born charges, since their principal values run from −0.21 to 3.02 for Pt, from −1.33 to −0.12 for Se and from −1.30 to 0.12 for S.", "The remaining notes are on the crystal's structure and ground state.", "At its size, the gap in r²SCAN+rVV10 is typically 20 to 40% too narrow, by our tests, and can be under half the real one."]}, "run_times": {"this_property": ["r²SCAN+rVV10 finite-difference Γ-point phonons with their ground state (6 atoms, 200 k-points): 65 s on 16 vCPUs (Intel Xeon).", "r²SCAN DFPT permittivity and Born charges with their ground state (6 atoms, 200 k-points, 1,372-point k-mesh for the density and further k-points of its own for the field's response): 48 s on 16 vCPUs (AMD EPYC).", "Together these used 30 vCPU-minutes."]}}